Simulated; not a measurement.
{"formula": "Cm(CN2)Cl", "space_group": "P2_1/m", "property": "refractive index and optical absorption", "method": {"name": "r²SCAN by independent particles, moved to HSE06's gap, without excitons, local fields, phonons or spin–orbit coupling", "program": "dft", "known_error": "We have no test on magnets, and in our tests on 54 other crystals with direct gaps over 1.2 eV, it missed the refractive index measured below the gap by 3% on average."}, "notes": ["Spin–orbit coupling, which is left out, narrows the band gap by an estimated 0.22 eV, and may move the onsets by as much.", "The onsets share the error of HSE06's gap. We have no test on such magnets, and in our tests on four magnetic dioxides of actinides HSE06 missed the measured gap by 0.3 eV on average.", "The remaining notes are on the crystal's structure and ground state.", "Nearly all the compounds of Cm from which the hull is built are copies of like elements' compounds, so a missing competing phase is likelier than usual.", "The gap in r²SCAN is typically 20 to 30% too narrow, by our tests.", "With spin–orbit coupling a gap in r²SCAN is usually too narrow, so it needn't be nearer the real one than the gap without.", "r²SCAN can choose the wrong magnetic order, or give one to a crystal that really has none."], "structure": {"cell": {"a": 5.317, "b": 3.841, "c": 7.459, "beta": 99.5}, "sites": [["Cm", "2e", 0.1695, 0.25, 0.2358], ["C", "2e", 0.3493, 0.25, 0.8588], ["N", "2e", 0.1244, 0.25, 0.8836], ["N", "2e", 0.5703, 0.25, 0.8385], ["Cl", "2e", 0.7483, 0.25, 0.4621]], "relaxed_in": "r²SCAN", "starting_structure": "a guess, made by putting other elements into another crystal's structure, with its cell estimated from like compounds, by learned potentials and a fit to DFT's volumes"}, "values": {"refractive_index_at_long_wavelengths": 2.11, "electronic_permittivity": 4.46, "refractive_index_at_589_nm": 2.16, "refractive_index_at_589_nm_by_polarisation": {"at 20° from c": 1.99, "along b": 2.01, "at 10° from a": 2.44}, "birefringence_at_long_wavelengths": 0.413, "birefringence_at_589_nm": 0.451, "abbe_number": 33, "onset_of_direct_absorption_at_1_per_μm_eV": 4.94, "onset_above_band_gap_eV": 0.27, "onset_of_direct_absorption_at_10_per_μm_eV": 5.02, "direct_absorption_at_589_nm_per_μm": 0, "efficiency_of_an_ideal_solar_cell_0.5_μm_thick_by_direct_absorption_percent": 0.0}, "ground_state": {"method": "r²SCAN", "program": "dft", "energy_above_hull_meV_per_atom": 0, "magnetic_order": "antiferromagnetic"}, "notes_on_the_results": {"notes": ["Every transition is moved up by 1.53 eV, which makes the least direct gap 4.94 eV, as in HSE06. The band gap in HSE06 is 4.68 eV, and without phonons nothing is absorbed between the two.", "The transition across r²SCAN's least direct gap is weak: its Kane energy 2|p|²/m is 0.33 eV, as a mean over polarisations. That is summed over the 3 transitions within about 0.03 eV of the lowest. The first transition at that point whose mean Kane energy is 1 eV or more lies 1.65 eV higher. But absorption is strong just above that gap, so the transition across the least direct gap doesn't describe the edge.", "The polarisations' onsets lie close together: their spread, from where one reaches 1 per μm to where all do, is 0.08 eV.", "Up to 12 eV, the mean ε₂, smoothed by 0.1 eV, has peaks of 2.7 at 5.3 eV and 6.9 at 7.8 eV.", "In a magnet one shift for all transitions is crude, and those within an ion's own shell, which colour many such crystals, are missing. Local fields, which are strong in a molecule or a molecular ion, would lower the index most along its bonds, and can halve the birefringence. If p, d or f levels of Cm form a band edge, spin–orbit coupling mixes them, which can brighten a weak or forbidden transition, though not one that parity forbids. r²SCAN misplaces the f levels of Cm, so the transitions from or to them are unreliable."]}, "run_times": {"this_property": ["HSE06 single point with band energies (20 atoms, 30 k-points, bands at 8 k-points, spin-polarised): 6.4 min on 16 vCPUs (Intel Xeon).", "r²SCAN single point with independent-particle optics, 2 runs (20 atoms, 144 k-points, spin-polarised): 28 s (1 k-point for the optics, 81 empty bands) and 31 min (111 empty bands, k·p interpolation between the k-points) on 16 vCPUs.", "Together these used 10 vCPU-hours."]}}